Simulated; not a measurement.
{"material": "Os4Al13", "space_group": "C2/m (12)", "method": "Plane-wave PAW DFT in our DFT code, on a perfect, fully ordered crystal, which may really be disordered, or stable only at another pressure or temperature. The main method, r²SCAN, relaxed it at 0 K within its space group, and searched its primitive cell for a lower electronic or magnetic state. Its Fermi surface is in r²SCAN, PBEsol, LAK (the meta-GGA of Lebeda, Aschebrock and Kümmel), HSE06 and r²SCAN with spin–orbit coupling, all from that structure and any moments, with no further search. Spin–orbit coupling is left out unless it's named. The interpolated bands were cut into sheets at a row of energies, for a thermal mean at 295 K, and Chambers's formula was summed over the electrons' semiclassical orbits on them, without magnetic breakdown. Except in any section on phonons, the scattering isn't calculated. Every state is assumed to have either the same mean free path λ or the same relaxation time, whose size then cancels from the weak-field Hall coefficient.", "definitions": "The Hall tensor R is that of E = (R B) × J, and is negative for electrons. Its mean is a third of its trace. The Hall density is 1/|eR|, from that mean, and counts the carriers only for a single round pocket. ρλ is the resistivity times an equal path, and its mean is that of the mean conductivity. The Hall mobility is the size of the mean R over the mean resistivity, so in an anisotropic metal it mixes directions. It's left out where the anisotropy is extreme, or puts it above the mobility for every choice of axes. The ballistic conductance is per area of the named plane. x lies along a, y in the plane of a and b, and z at right angles to both.", "tests": "Our tests, as shares of a Hall tensor's largest component (or of 0.5e-10 m³/C, if that is more), for assumed scattering: in the main method, finer meshes and sheets moved about 4,000 metals' tensors at 0 K by a median 0.3%, about one in 100 by over 10%, and the worst by 56%. Our own sum over the triangles stands in for the orbits where the usual sheets failed, where ρλ differs over tenfold between directions, or where the tensors at 0 and 295 K lie very far apart. In PBEsol, VASP with BoltzTraP2 repeated 131 cells of up to 8 atoms within a median 2.5% for equal paths and 5% for equal times, though a tenth were over about 20% off, and the worst 73%. The finer settings moved the mean transverse magnetoresistance at 100 T nm by a median 0.3% of itself and up to 20%, where it's over 0.001%. HSE06's k-mesh is twice as coarse as the others', and neither it nor the phonons' meshes were tested.", "lab_check": "Our Hall coefficients missed their lab check, which was fixed beforehand for equal paths. In 15 nonmagnetic compounds at room temperature, two of them silicides and none an aluminide, the main method's differed from the measured ones by a median 59%, with one sign wrong, and 5 of 14 elements' signs were wrong too. For equal times the compounds' differed by 57%, with no sign wrong. With the phonons' own scattering they differed by 39%, with no sign wrong, in the 14 that gave a value. Most of the measurements are of films or were read off figures, and three doubtful ones were left out. Other studies of three of our worst misses, which we looked for only afterwards, differ from those used by up to tenfold and lie nearer to ours, so these figures may overstate our errors up to twofold.", "series": ["The Al–Os system: Hall coefficients"], "doubts": ["Some of these results are doubtful; see the notes after them."], "with_the_phonons'_scattering": "Its phonons weren't calculated, so its stability is unchecked too.", "Hall_coefficient_at_295_K_for_assumed_scattering_1e-10_m3_C": {"r²SCAN": {"equal_mean_free_paths": {"xx": 5.05, "xz": 0.684, "yy": 15.5, "zx": 0.863, "zz": 5.38, "mean": 8.65}, "equal_relaxation_times": {"xx": 4.51, "xz": 0.751, "yy": 16.6, "zx": 0.827, "zz": 4.13, "mean": 8.42}}, "PBEsol": {"equal_mean_free_paths": {"xx": 5.1, "xz": 0.816, "yy": 14.3, "zx": 1.01, "zz": 5.41, "mean": 8.28}, "equal_relaxation_times": {"xx": 4.36, "xz": 0.734, "yy": 16.4, "zx": 0.899, "zz": 4.62, "mean": 8.45}}, "LAK": {"equal_mean_free_paths": {"xx": 4.9, "xz": 0.631, "yy": 14.6, "zx": 0.803, "zz": 5.41, "mean": 8.29}, "equal_relaxation_times": {"xx": 4.66, "xz": 0.646, "yy": 16.1, "zx": 0.674, "zz": 4.26, "mean": 8.35}}, "HSE06": {"equal_mean_free_paths": {"xx": 3.94, "xz": 1.25, "yy": 15.5, "zx": 1.41, "zz": 5.8, "mean": 8.42}, "equal_relaxation_times": {"xx": 5.02, "xz": 0.9, "yy": 18.2, "zx": 0.847, "zz": 4.4, "mean": 9.22}}, "r²SCAN with spin–orbit coupling": {"equal_mean_free_paths": {"xx": 5.66, "xz": 0.081, "yy": 8.61, "zx": 0.113, "zz": 5.62, "mean": 6.63}, "equal_relaxation_times": {"xx": 4.81, "xz": 0.279, "yy": 11.1, "zx": 0.337, "zz": 4.45, "mean": 6.79}}}, "its_mean_for_equal_paths": {"sign": "All 5 methods with a value have it positive, though they share that assumption.", "range_across_methods_1e-10_m3_C": 2.02, "as_percent_of_their_mean_size": 25.0}, "from_that_mean": {"r²SCAN": {"sign": "as of holes", "Hall_density_1e22_per_cm3": 0.721, "Hall_density_per_atom": 0.11, "Hall_mobility_for_each_nm_of_path_cm2_V_s": 3.48}, "PBEsol": {"sign": "as of holes", "Hall_density_1e22_per_cm3": 0.754, "Hall_density_per_atom": 0.115, "Hall_mobility_for_each_nm_of_path_cm2_V_s": 3.42}, "LAK": {"sign": "as of holes", "Hall_density_1e22_per_cm3": 0.753, "Hall_density_per_atom": 0.115, "Hall_mobility_for_each_nm_of_path_cm2_V_s": 3.32}, "HSE06": {"sign": "as of holes", "Hall_density_1e22_per_cm3": 0.741, "Hall_density_per_atom": 0.113, "Hall_mobility_for_each_nm_of_path_cm2_V_s": 3.24}, "r²SCAN with spin–orbit coupling": {"sign": "as of holes", "Hall_density_1e22_per_cm3": 0.941, "Hall_density_per_atom": 0.144, "Hall_mobility_for_each_nm_of_path_cm2_V_s": 2.46}}, "by_band_in_r²SCAN_for_equal_paths": {"about": "The bands near the Fermi level, upwards in energy, but for those with next to no part. Two that a screw axis sticks together on a face of the zone count as one.", "bands": [{"percent_of_the_conductivity": 2.4, "part_of_the_mean_Hall_coefficient_1e-10_m3_C": 2.18}, {"percent_of_the_conductivity": 4.1, "part_of_the_mean_Hall_coefficient_1e-10_m3_C": 2.52}, {"percent_of_the_conductivity": 18.1, "part_of_the_mean_Hall_coefficient_1e-10_m3_C": 4.46}, {"percent_of_the_conductivity": 31.4, "part_of_the_mean_Hall_coefficient_1e-10_m3_C": -0.363}, {"percent_of_the_conductivity": 21.9, "part_of_the_mean_Hall_coefficient_1e-10_m3_C": -0.187}, {"percent_of_the_conductivity": 22.0, "part_of_the_mean_Hall_coefficient_1e-10_m3_C": 0.038}]}, "magnetoresistance": {"about": "The rise of the resistivity in a field, in % and to no finer than 0.001, for equal paths. It depends only on the field times the path. A mean is over fields and currents along x, y and z. These values have no lab check.", "transverse_mean": {"r²SCAN": {"100 T nm": 1.8, "1000 T nm": 47.0}, "PBEsol": {"100 T nm": 1.8, "1000 T nm": 45.0}, "LAK": {"100 T nm": 2.0, "1000 T nm": 49.0}, "HSE06": {"100 T nm": 1.9, "1000 T nm": 53.0}, "r²SCAN with spin–orbit coupling": {"100 T nm": 1.1, "1000 T nm": 38.0}}, "longitudinal_mean": {"r²SCAN": {"100 T nm": 0.94, "1000 T nm": 20.0}, "PBEsol": {"100 T nm": 0.95, "1000 T nm": 20.0}, "LAK": {"100 T nm": 0.94, "1000 T nm": 20.0}, "HSE06": {"100 T nm": 0.93, "1000 T nm": 21.0}, "r²SCAN with spin–orbit coupling": {"100 T nm": 0.52, "1000 T nm": 16.0}}, "in_r²SCAN_at_100_T_nm": {"field along x": {"current along x": 1.5, "current along y": 0.4, "current along z": 2.0}, "field along y": {"current along x": 2.3, "current along y": 0.23, "current along z": 2.0}, "field along z": {"current along x": 4.0, "current along y": 0.4, "current along z": 1.1}}}, "Fermi_surface": {"r²SCAN": {"rho_lambda_1e-16_ohm_m2": {"xx": 56.1, "xz": 1.03, "yy": 12.5, "zx": 1.03, "zz": 44.5, "mean": 24.9}, "mean_speed_1e5_m_s": 4.97, "ballistic_conductance_1e15_S_m2": {"(001)": 0.203, "(100)": 0.179, "(010)": 0.462, "(110)": 0.451, "(101)": 0.198, "(011)": 0.415, "(111)": 0.396}}, "PBEsol": {"rho_lambda_1e-16_ohm_m2": {"xx": 51.1, "xz": 1.55, "yy": 12.5, "zx": 1.55, "zz": 41.6, "mean": 24.2}, "mean_speed_1e5_m_s": 4.68, "ballistic_conductance_1e15_S_m2": {"(001)": 0.214, "(100)": 0.186, "(010)": 0.463, "(110)": 0.454, "(101)": 0.208, "(011)": 0.42, "(111)": 0.401}}, "LAK": {"rho_lambda_1e-16_ohm_m2": {"xx": 56.6, "xz": 2.71, "yy": 12.4, "zx": 2.71, "zz": 45.8, "mean": 25.0}, "mean_speed_1e5_m_s": 5.03, "ballistic_conductance_1e15_S_m2": {"(001)": 0.2, "(100)": 0.175, "(010)": 0.462, "(110)": 0.451, "(101)": 0.193, "(011)": 0.414, "(111)": 0.394}}, "HSE06": {"rho_lambda_1e-16_ohm_m2": {"xx": 64.8, "xz": 0.647, "yy": 12.1, "zx": 0.647, "zz": 58.4, "mean": 26.0}, "mean_speed_1e5_m_s": 5.7, "ballistic_conductance_1e15_S_m2": {"(001)": 0.172, "(100)": 0.161, "(010)": 0.467, "(110)": 0.455, "(101)": 0.171, "(011)": 0.412, "(111)": 0.39}}, "r²SCAN with spin–orbit coupling": {"rho_lambda_1e-16_ohm_m2": {"xx": 75.8, "xz": 0.909, "yy": 12.6, "zx": 0.909, "zz": 52.1, "mean": 26.9}, "mean_speed_1e5_m_s": 4.71, "ballistic_conductance_1e15_S_m2": {"(001)": 0.176, "(100)": 0.148, "(010)": 0.445, "(110)": 0.434, "(101)": 0.171, "(011)": 0.397, "(111)": 0.377}}}, "at_0_K": {"Hall_coefficient_1e-10_m3_C": {"r²SCAN": {"equal_mean_free_paths": {"xx": 5.29, "xz": 0.811, "yy": 14.1, "zx": 1.04, "zz": 6.02, "mean": 8.48}, "equal_relaxation_times": {"xx": 4.42, "xz": 0.831, "yy": 16.2, "zx": 0.927, "zz": 3.84, "mean": 8.17}}}, "largest_change_of_a_component_with_finer_meshes_and_sheets_in_r²SCAN": {"equal_mean_free_paths": {"1e-10_m3_C": 0.034, "percent_of_the_largest_component": 0.2}, "equal_relaxation_times": {"1e-10_m3_C": 0.086, "percent_of_the_largest_component": 0.5}}}, "copper_calculated_likewise": {"Hall_coefficient_at_295_K_1e-10_m3_C": {"with_the_phonons'_scattering": {"r²SCAN": -0.399, "PBEsol": -0.389, "RPBE": -0.477}, "equal_mean_free_paths": {"r²SCAN": -0.357, "PBEsol": -0.358, "LAK": -0.35, "HSE06": -0.375}, "equal_relaxation_times": {"r²SCAN": -0.452, "PBEsol": -0.453, "LAK": -0.444, "HSE06": -0.472}}, "transverse_magnetoresistance_at_100_T_nm_percent": {"r²SCAN": 0.027, "PBEsol": 0.027, "LAK": 0.027, "HSE06": 0.028}}, "structure_in_r²SCAN": {"conventional_cell": {"lengths_A": [17.5884, 4.2102, 7.8034], "angles_deg": [90.0, 116.0, 90.0]}, "primitive_vectors_A": [[8.7942, -2.1051, 0.0], [8.7942, 2.1051, 0.0], [-3.4213, 0.0, 7.0135]], "fractional_sites": [["Os", 0.2054, 0.2054, 0.7079], ["Os", 0.7946, 0.7946, 0.2921], ["Os", 0.4906, 0.4906, 0.1945], ["Os", 0.5094, 0.5094, 0.8055], ["Al", 0.0, 0.0, 0.0], ["Al", 0.0869, 0.0869, 0.7957], ["Al", 0.9131, 0.9131, 0.2043], ["Al", 0.0885, 0.0885, 0.3655], ["Al", 0.9115, 0.9115, 0.6345], ["Al", 0.241, 0.241, 0.3827], ["Al", 0.759, 0.759, 0.6173], ["Al", 0.2949, 0.2949, 0.0827], ["Al", 0.7051, 0.7051, 0.9173], ["Al", 0.37, 0.37, 0.8412], ["Al", 0.63, 0.63, 0.1588], ["Al", 0.4144, 0.4144, 0.4321], ["Al", 0.5856, 0.5856, 0.5679]]}, "notes_on_the_results": {"doubts": ["In r²SCAN its ρλ differs 4.5-fold between directions, so a polycrystal's Hall coefficient can lie far from this mean."]}, "run_times": ["r²SCAN relaxation of the crystal, with a search for lower electronic states, in our DFT code (17 atoms): 616 s on 32 vCPUs (AMD EPYC).", "r²SCAN Fermi sheets at 295 K, with their orbits in a magnetic field, in our DFT code (17 atoms): 370 s on 16 vCPUs (Intel Xeon).", "r²SCAN Fermi sheets at 0 K, with their orbits in a magnetic field, in our DFT code, 2 runs (17 atoms): 130 to 282 s each on 16 vCPUs (AMD EPYC, Intel Xeon).", "PBEsol Fermi sheets at 295 K, with their orbits in a magnetic field, in our DFT code (17 atoms): 273 s on 16 vCPUs (AMD EPYC 9755).", "LAK Fermi sheets at 295 K, with their orbits in a magnetic field, in our DFT code (17 atoms): 166 s on 16 vCPUs (AMD EPYC).", "HSE06 Fermi sheets at 295 K, with their orbits in a magnetic field, in our DFT code (17 atoms): 303 s on 16 vCPUs (AMD EPYC).", "r²SCAN with spin–orbit coupling Fermi sheets at 295 K, with their orbits in a magnetic field, in our DFT code (17 atoms): 817 s on 16 vCPUs (Intel Xeon)."]}